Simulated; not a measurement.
{"formula": "BeSiN2", "space_group": "Pna2_1", "property": "relaxed structure and ground state", "method": {"name": "r²SCAN", "program": "dft", "in_general": "The crystal is relaxed with density functional theory in a plane-wave PAW code, using r²SCAN, a meta-GGA functional, with spin. DFT starts from a learned potential's guess (PET-MAD or PET-OMat) where that lies near the starting structure, and from the starting structure too where the guess goes far. A few collinear magnetic orders are tried wherever a moment survives, and the relaxation keeps the starting symmetry unless such an order lowers it. All this is at 0 K, for perfectly ordered crystals, without zero-point energy, spin–orbit coupling, a Hubbard U or long-range dispersion forces."}, "structure": {"cell": {"a": 4.971, "b": 5.741, "c": 4.673}, "sites": [["Be", "4a", 0.083, 0.1253, 0], ["Si", "4a", 0.0851, 0.6251, -0.0003], ["N", "4a", 0.0847, 0.1281, 0.3795], ["N", "4a", 0.0791, 0.6221, 0.374]], "relaxed_in": "r²SCAN", "starting_structure": "a measured one from the Crystallography Open Database", "before_relaxation": {"space_group": "Pna2_1", "cell": {"a": 4.977, "b": 5.747, "c": 4.674}, "sites": [["Be", "4a", 0.083, 0.125, 0], ["Si", "4a", 0.083, 0.625, 0], ["N", "4a", 0.083, 0.125, 0.376], ["N", "4a", 0.083, 0.625, 0.376]]}}, "values": {"volume_Å3_per_atom": 8.33, "density_g_per_cm3": 3.24, "formation_energy_eV_per_atom": -1.399, "cohesive_energy_eV_per_atom": 5.91, "band_gap_eV": 5.8, "least_direct_gap_eV": 5.96, "magnetic_order": "none"}, "measured": ["Measured at an unlisted temperature: a = 4.977 Å, b = 5.747 Å and c = 4.674 Å (Eckerlin, Zeitschrift für anorganische und allgemeine Chemie 353, 225, 1967; COD 1535904). The relaxed volume is 0.2% smaller. In the measured cell, the relaxed fractional coordinates put every atom within 0.03 Å of its measured place."], "notes_on_the_results": {"notes": ["Relaxed BeSiN₂: space group Pna2_1, 16 atoms in the primitive cell, 8.33 Å³ per atom, 3.24 g/cm³", "Neighbours: Be has 4 N (1 at 1.76, 2 at 1.77 and 1 at 1.78 Å) [BeN₄ tetrahedron]. Si has 4 N (1 at 1.73, 2 at 1.74 and 1 at 1.75 Å) [SiN₄ tetrahedron]. N1 has 2 Si at 1.73 and 1.74 Å and 2 Be at 1.77 Å. N2 has 2 Si at 1.74 and 1.75 Å and 2 Be at 1.76 and 1.78 Å. The shortest Be–Si distance is 2.86 Å, Be–Be 2.87 Å and Si–Si 2.87 Å.", "Formation energy: −1.399 eV per atom, from hcp Be (space group P6_3/mmc), Si (space group Fd-3m) and N₂ molecules.", "Magnetism: no moments survive from a start with parallel spins.", "Band gap (r²SCAN): 5.80 eV, indirect, from Γ to a point near k = (0, 0.35, 0). The least direct gap is 5.96 eV, at a point near k = (0, 0.28, 0). Here k is in the reciprocal axes of the conventional cell."]}, "run_times": {"this_calculation": ["r²SCAN single point, 2 runs (16 atoms): 6 s (72 k-points, spin-polarised) and 8 s (300 k-points) on 4 vCPUs (AMD EPYC).", "r²SCAN relaxation (16 atoms, 72 k-points, 5 steps): 6 s on 4 vCPUs (AMD EPYC).", "r²SCAN single point with band energies, 3 runs (16 atoms, 72 k-points): from 4 s (bands at 7 k-points) to 9 s (bands at 95 k-points) on 4 vCPUs (AMD EPYC), summing to 19 s.", "Together these used 2.6 vCPU-minutes."]}}